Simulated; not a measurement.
{"formula": "NiAsO3", "space_group": "P1", "property": "magnetic ground state among collinear orders", "method": {"name": "r²SCAN+U (U = 2.4 eV on Ni)", "program": "dft", "known_error": "On oxides and halides with a U in our tests, it told rightly whether a magnet has a net moment or is an antiferromagnet in 158 of 184, missed measured ordered moments by 0.3 μB on average, and gave an order to 10 of 11 that really have none. Its competing phases and elements may have used one too. Put on one zero, their energies agreed within 0.13 meV per atom in nine of ten, but about one magnetic run in fifty ended in another state."}, "notes": ["The moments are spins alone, and a site's is that within a sphere whose radius is about 0.4 of its atom's shortest bond.", "A label such as Ni1 counts that element's sites, in the structure's order.", "In our tests on oxides of divalent Mn or Ni, the gap in r²SCAN with a U was mostly too narrow, by up to 1.8 eV."], "caution": "Some of these results are doubtful; see the notes after them.", "structure": {"cell": {"a": 4.609, "b": 5.269, "c": 5.251, "alpha": 100.73, "beta": 96.08, "gamma": 103.76}, "sites": [["Ni", "1a", 0, 0, 0], ["Ni", "1a", 0.0898, 0.3214, 0.5608], ["As", "1a", 0.4008, 0.868, 0.562], ["As", "1a", 0.6367, 0.4897, 0.1022], ["O", "1a", 0.1748, 0.7313, 0.7636], ["O", "1a", 0.2086, 1.0015, 0.3584], ["O", "1a", 0.3166, 0.2761, 0.8984], ["O", "1a", 0.446, 0.562, 0.3995], ["O", "1a", 0.7516, 0.0569, 0.6884], ["O", "1a", 0.8124, 0.2702, 0.2226]], "relaxed_in": "r²SCAN+U (U = 2.4 eV on Ni)", "starting_structure": "a calculated one from the Open Quantum Materials Database"}, "values": {"magnetic_order": "antiferromagnetic", "kind_of_order_is_decided_in_this_method": true, "net_moment_μB_per_formula_unit": 0.0, "site_moments_μB": {"Ni1": [1.68, -1.68], "Ni2": [1.71, -1.71]}, "list_of_orders": [{"order": "the ground state's order (spins opposed in all of the Ni1–Ni2 pairs at 3.04 Å, all at 3.11 Å, all at 4.01 Å and all of the Ni1–Ni1 pairs at 4.61 Å)", "energy_meV_per_magnetic_atom": -7.6}, {"order": "spins opposed in none of the Ni1–Ni2 pairs at 3.04 Å, all at 3.11 Å, all at 4.01 Å and all of the Ni1–Ni1 pairs at 4.61 Å", "energy_meV_per_magnetic_atom": -6.7}, {"order": "spins opposed in all of the Ni1–Ni2 pairs at 3.04 Å, none at 3.11 Å, all at 4.01 Å and none of the Ni1–Ni1 pairs at 4.61 Å", "energy_meV_per_magnetic_atom": -6.7}, {"order": "parallel spins", "energy_meV_per_magnetic_atom": 0}]}, "ground_state": {"method": "r²SCAN+U", "program": "dft", "energy_above_hull_meV_per_atom": 55}, "notes_on_the_results": {"notes": ["By their coarse meshes of k-points, the list's energies can be several meV off.", "Spins are opposed in all of the Ni1–Ni2 pairs at 3.04 Å and in all at 3.11 Å. The spins form alternating (1 0 −2) layers, 2.4 Å apart. The pairs that O bridges at over 140° are Ni–O–Ni at 4.01 Å (144°), all opposed.", "This is the lowest state found from 17 collinear starts. The list's distances and energies, per Ni, are from rougher runs with fewer k-points, on the structure relaxed from parallel spins. With the full k-points, and relaxed only where that promised a gain, this state lies 7.6 meV per Ni below parallel spins. Relaxing this order promised next to no gain, so its structure is the one to which the parallel start relaxed. The list leaves out further states, from −6.6 up."]}}